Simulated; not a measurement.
{"formula": "La2MgFe2", "space_group": "Cmmm", "property": "magnetic ordering temperature, exchange couplings and magnons", "method": {"name": "r²SCAN linear response, with a classical Monte Carlo", "program": "The DFT code and UppASD 6.0.2"}, "notes": ["These values belong to the calculated collinear order, which may well not be the real one, and another order would have others.", "The spins are turned slightly, with all the electrons free to relax, and the energy is mapped on E = −Σ J e·e over pairs of unit vectors, so a positive J favours parallel spins.", "The Curie–Weiss temperature is much rougher than an ordering temperature, and can have the wrong sign where couplings compete.", "A coupling's neighbours are the number of such pairs that an atom of its first site has, on average.", "The remaining notes are on the crystal's structure and ground state.", "r²SCAN puts the magnetic metals Cr, Fe and Co too low in energy beside many of their compounds, so one that has been made can seem unstable, most of all where that element is among its competing phases.", "r²SCAN can give a metal moments that are too large, or that the real one lacks, and can choose the wrong order."], "structure": {"cell": {"a": 4.322, "b": 14.866, "c": 3.93}, "sites": [["La", "4i", 0, 0.1372, 0], ["Mg", "2c", 0.5, 0, 0.5], ["Fe", "4j", 0, 0.292, 0.5]], "relaxed_in": "r²SCAN", "starting_structure": "a guess, made by putting other elements into a known structure and scaling its cell"}, "values": {"curie_temperature_K": 1140, "mean_field_temperature_K": 1780, "curie_weiss_temperature_K": 1780, "model_keeps_the_order": true, "magnon_bandwidth_meV": 898, "spin_wave_stiffness_meV_Å2": 1210, "exchange_stiffness_pJ_per_m": 16, "mean_spins_with_what_they_induce_μB": {"Fe": 2.04}, "chief_couplings": [{"pair": "Fe–Fe", "distance_Å": 2.5, "neighbours": 2, "J_meV": 161.8}, {"pair": "Fe–Fe", "distance_Å": 3.93, "neighbours": 2, "J_meV": 46.2}, {"pair": "Fe–Fe", "distance_Å": 4.32, "neighbours": 2, "J_meV": -3.6}, {"pair": "Fe–Fe", "distance_Å": 4.66, "neighbours": 4, "J_meV": -9.0}, {"pair": "Fe–Fe", "distance_Å": 6.18, "neighbours": 1, "J_meV": 18.3}, {"pair": "Fe–Fe", "distance_Å": 7.68, "neighbours": 4, "J_meV": 3.8}]}, "ground_state": {"method": "r²SCAN", "program": "dft", "energy_above_hull_meV_per_atom": 194, "magnetic_order": "ferromagnetic"}, "notes_on_the_results": {"notes": ["In this calculation it is a metal. The moment on La (0.48 μB) counts as induced, and not as a spin. Induced moments are by Hirshfeld's partitioning.", "All of one atom's couplings add up to: Fe +459 meV. The model fades them out between 12 and 24 Å, and each sum is of the faded ones, though the chief couplings are given whole.", "In the model this order is stable against every small turn, so no spiral, canting or other order lies lower.", "The magnons are from linear spin-wave theory without anisotropy. Their stiffness is the geometric mean of three principal values that run from 950 to 1400 meV Å². The higher magnons would be broadened by the electrons' spin flips.", "The response is on a k-mesh of 768 points, with a smearing of 0.1 eV.", "A metal's distant couplings converge slowly. In our test on 142 metals of up to 16 atoms, by the force theorem, a k-mesh 1.5 times as fine, with the couplings faded out by 36 Å, changed the mean-field temperature by a median 1%. It changed those stiffnesses and magnon speeds that we would give as values by a median 3%, and one in ten by over 14%, and it reversed the order's stability against small turns in 9 of the metals."]}, "run_times": {"this_property": ["r²SCAN single point (5 atoms, 120 k-points, spin-polarised, light settings): 11 s on 4 vCPUs (Intel Xeon).", "r²SCAN single point with exchange couplings (5 atoms, 768 k-points, spin-polarised): 16 min on 4 vCPUs (Intel Xeon).", "UppASD, classical Heisenberg Monte Carlo temperature scan with the model's ground state and spin waves (2 spins and 918 couplings per cell, supercells of some thousands of spins): 6.7 min on 2 vCPUs (AMD EPYC).", "Together these used 77 vCPU-minutes."]}}